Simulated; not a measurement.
{"step": "CH2CH* → CH2* + CH*", "face": "η₂-CuAl(001)", "about": "Part of a network of reactions for the thermal atomic layer deposition of CuAl on itself. The slab was cut from the crystal at rev-vdW-DF2's lattice (a = 12.064, b = 4.085, c = 6.914 Å), and is 11.3 Å thick, with its lowest 70% of atoms held and Al and Cu outermost. That cell is monoclinic, with β = 124.9°. In rev-vdW-DF2 it had the lowest surface energy of 43 endings of 6 low-index faces that aren't polar, each in its smallest cell, at chemical potentials midway between those of the film's equilibria with its two neighbouring solids. In rev-vdW-DF2's tests of this slab with Cl, CO and an adatom, a finer k-mesh than the energies' moved an energy of adsorption by up to 0.02 eV (1.6%), a wider cell (where the site was the same) by 0.01 eV (1.1%), and more held layers by 0.05 eV (3.6%), where the percentages are of those energies' mean size. The film is taken to be this form of the crystal, though it may grow in another, or be amorphous.", "method": "Plane-wave PAW DFT in our DFT code. rev-vdW-DF2 made the structures and vibrations, from starts that learned potentials proposed, and r²SCAN+rVV10, optB88-vdW and RPBE are single points on those structures. optB88-vdW is close kin to rev-vdW-DF2, so their agreement shows little, and RPBE has no dispersion, so it binds large fragments too weakly. A star marks what is adsorbed. Each fragment is alone in its cell on a clean face, where a film that grows is crowded and rough. Energies are electronic, with no zero-point energy unless they say so. The slab is Al60Cu55, with its lowest 80 atoms held, in a cell of 1.23 nm² by 27.5 Å, with a dipole correction. Its k-mesh is 2×2 shifted for structures and 3×3 shifted for energies, which are extrapolated from a Gaussian smearing of 0.2 eV. Each energy had a search for lower electronic states. rev-vdW-DF2's also tested for a magnet, and the other methods have spin only where it found one. Wavenumbers are with the slab held still, so by the reduced mass the stretch of a bond to one of its atoms is too low, by up to about half where that atom is much the lighter. Reactants and products are each at their lowest found, and apart, from runs that aren't among those timed here. Atoms count as bonded within 1.22 times the sum of their covalent radii plus 0.1 Å, and hollows of different stacking aren't told apart.", "search": "The learned potential PET-MAD began 18 scans and 40 guesses with the bonds half made, and refined the lowest, which it also tried at 24 other places. Another learned potential climbed from 32 copies of the lowest tops. DFT tried 1 of the lowest paths, and a lower one may exist. Moves between sites and conformers are taken to be faster than the step. One calculator jumped between all these structures, which is the likely cause of any warning on its trajectory's energy.", "known_errors": ["Against 15 barriers of small molecules on Ru, Rh, Ir and NiAl, derived from measurements (three are those of functionals that match molecular beams, one of them RPBE), the mean absolute error was 0.41 eV (46% of the mean size) in rev-vdW-DF2, 0.50 (55%) in r²SCAN+rVV10, 0.35 (39%) in optB88-vdW and 0.16 (18%) in RPBE. On average rev-vdW-DF2 put the 7 from the gas 0.56 eV (77%) too low, the 5 splittings on the surface 0.29 eV (31%) too low and the 3 recombinations 0.28 eV (22%) too high. In rev-vdW-DF2, 29 differences between them of over 0.2 eV (0.87 on average) were 58% off, and 86% had the right sign. So rev-vdW-DF2 missed our pass mark (0.2 eV and 25%, with differences under 50% off and 85% right in sign). RPBE met it. Trends between faces are barely tested. No measured case had a halogen, a precursor or a large ligand, or was on Mo or a silicide.", "A random 162 steps were searched again on PET-MAD alone, about three times as hard and from another seed. In rev-vdW-DF2 its top was over 0.1 eV lower (about 14% of a typical barrier) in 24, and that much higher in 11. Only 10 of the lower ones were converged saddles that lead to the products, and those were at most 0.5 eV lower.", "As a test of the program alone, VASP made r²SCAN+rVV10 single points on the same structures for 1099 steps of smaller fragments without spin. Its barriers differed from our DFT code's by a mean 0.004 eV (0.6% of their mean size), and by at most 0.03."], "outcome": "The top is a saddle that was converged on DFT's forces, with a negative curvature along its mode. DFT relaxations from its two sides gave the structures before and after it. Those could stop at 0.05 eV/Å, so either may be a shelf and no true minimum.", "top_above_the_reactants_eV": {"rev-vdW-DF2": 1.69, "r²SCAN+rVV10": 1.49, "optB88-vdW": 1.8, "RPBE": 1.78, "range": "0.31 eV, 18% of their mean size (0.31 eV without RPBE)"}, "reaction_energy_eV": {"rev-vdW-DF2": 0.04, "r²SCAN+rVV10": -0.12, "optB88-vdW": 0.02, "RPBE": 0.04, "range": "0.16 eV, of values near zero (0.16 eV without RPBE)", "signs": "differ"}, "rates": {"about": "By transition-state theory, at kT/h over the highest in free energy of the top and the two sides, with no tunnelling, diffusion or count of equivalent paths. Where two fragments meet, a constant is per site, and is to be multiplied by both coverages. The adsorbate's atoms vibrate harmonically on a rigid slab, with imaginary modes and those under 50 cm⁻¹ raised to that, which understates the entropy of what is loosely bound.", "°C": [200, 300, 400], "forward": {"rev-vdW-DF2_zero_point_change_to_the_top_eV": -0.06, "rev-vdW-DF2_prefactor_over_the_top_at_300_°C_per_s": "9.7e+12", "log10_rate_constant_per_s": {"rev-vdW-DF2": [-4.4, -1.3, 0.9], "r²SCAN+rVV10": [-2.3, 0.5, 2.4], "optB88-vdW": [-5.6, -2.3, 0.0], "RPBE": [-5.3, -2.1, 0.2], "range": [3.3, 2.8, 2.4], "range_without_RPBE": [3.3, 2.8, 2.4]}}, "backward": {"rev-vdW-DF2_zero_point_change_to_the_top_eV": 0.0, "rev-vdW-DF2_prefactor_over_the_top_at_300_°C_per_s": "6.7e+12", "log10_rate_constant_per_s": {"rev-vdW-DF2": [-4.9, -1.8, 0.4], "r²SCAN+rVV10": [-4.4, -1.3, 0.8], "optB88-vdW": [-6.2, -2.9, -0.5], "RPBE": [-5.8, -2.5, -0.2], "range": [1.8, 1.6, 1.3], "range_without_RPBE": [1.8, 1.6, 1.3]}}}, "in_rev-vdW-DF2": {"apart": {"CH2CH*": "C to 2 Al; C to 1 Al", "CH2*": "C to 2 Al", "CH*": "C to 2 Al and 2 Cu"}, "along_the_path": {"before": {"eV_against_the_top_on_the_structures_mesh": -1.24, "parting_C1–C3_Å": 1.38, "bonded": "C to 1 Al and 1 Cu; C to 1 Cu"}, "top": {"eV_against_the_top_on_the_structures_mesh": 0.0, "parting_C1–C3_Å": 2.1, "bonded": "C to 2 Al and 1 Cu; C to 1 Al and 1 Cu"}, "after": {"eV_against_the_top_on_the_structures_mesh": -0.95, "parting_C1–C3_Å": 3.32, "bonded": "C to 2 Al and 2 Cu; C to 1 Al and 1 Cu"}}, "at_the_top": {"bonds_to_the_slab_Å": {"C1–Al(s)": [1.95, 2.16], "C1–Cu(s)": [1.96], "C3–Cu(s)": [2.05], "C3–Al(s)": [2.06]}, "own_bonds_Å": {"C1–H2": 1.1, "C3–H4": 1.1, "C3–H5": 1.1}, "bader_charge_e": -2.01, "bader_charges_e": {"C1": -1.36, "H2": 0.06, "C3": -0.75, "H4": 0.01, "H5": 0.02}, "work_function_eV": {"clean": 4.09, "with_it": 3.95}, "d_band_centre_of_the_bonded_atoms_when_clean_eV": -3.45, "largest_move_of_a_slab_atom_Å": 0.31, "wavenumbers_cm-1": "397i 191 270 451 486 537 628 673 792 839 885 1325 2958 3036 3044", "structure_Å": "C1 0.00 0.00 1.22; H2 -0.33 -0.09 2.26; C3 2.03 -0.36 1.62; H4 2.10 0.68 1.96; H5 1.99 -1.07 2.46; Al(s) -1.40 -1.09 -0.01; Cu(s) 1.08 -1.01 -0.08; Al(s) 0.03 1.59 0.10; Al(s) 3.51 -0.72 0.23"}}, "run_times": ["a search for a fragment's poses with the learned potential PET-MAD (120 atoms): 179 s on 16 vCPUs (Intel Xeon).", "a search for a step's saddles with the learned potential PET-MAD (120 atoms): 1,445 s on 16 vCPUs (Intel Xeon).", "rev-vdW-DF2 search for a saddle and its ends in our DFT code, with the learned potential PET-MAD choosing the steps (120 atoms): 1,734 s on 16 vCPUs (Intel Xeon).", "rev-vdW-DF2 relaxation of a slab in our DFT code (115 atoms): 109 s on 16 vCPUs (Intel Xeon).", "rev-vdW-DF2 single point on a slab in our DFT code, with a search for lower electronic states, 3 runs (115 to 120 atoms): 61 to 703 s each on 16 vCPUs (AMD EPYC, Intel Xeon).", "r²SCAN+rVV10 single point on a slab in our DFT code, with a search for lower electronic states, 2 runs (115 to 120 atoms): 171 to 654 s each on 16 vCPUs (AMD EPYC, Intel Xeon).", "optB88-vdW single point on a slab in our DFT code, with a search for lower electronic states, 2 runs (115 to 120 atoms): 84 to 266 s each on 16 vCPUs (Intel Xeon).", "RPBE single point on a slab in our DFT code, with a search for lower electronic states, 2 runs (115 to 120 atoms): 43 to 110 s each on 16 vCPUs (AMD EPYC).", "searches for saddles and their ends with a learned potential, and not DFT (120 atoms): 14 s on one shared H100.", "rev-vdW-DF2 force constants of an adsorbate by finite differences in our DFT code (120 atoms): 826 s on 16 vCPUs (AMD EPYC)."]}